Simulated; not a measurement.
{"formula": "Ho3NSe3", "space_group": "C2/c", "property": "relaxed structure and formation energy", "method": {"name": "r²SCAN", "program": "our DFT code", "known_error": "On compounds of trivalent lanthanides with 4f in the core in our tests, it missed measured volumes by 1.5% and five formation enthalpies by 0.1 eV per atom on average. Its competing phases and elements may have used any of our builds. Put on one zero, their energies agreed within 0.13 meV per atom in nine of ten, but about one magnetic run in fifty ended in another state."}, "notes": ["A learned potential took the relaxation's first steps, and DFT finished it. No distortion of lower symmetry was looked for, except any that an order of spins or orbitals brings, so the crystal may be unstable against one.", "The hull is built from a list of measured and predicted phases of these elements, in the same method. Most of those were relaxed by a learned potential and then loosely by DFT, which in a few left the potential's cell as it was.", "A label such as Ho1 counts that element's sites, in the structure's order.", "Ho is calculated as trivalent, with its 4f electrons held in the core, so their moment and levels are left out. Its PAW file is pslibrary's, regenerated with an added f projector that was set by agreement with VASP.", "Holding 4f in the core leaves false steps in formation energy from one lanthanide to the next. The energy above the hull mostly cancels these steps. A frozen 4f shell overstates the lanthanides' contraction. In our r²SCAN tests against measured cells, insulators' volumes were typically 2% too large with Pr or Nd and 1 to 2% too small with Dy to Tm, against 0.5% too large with Y, La or Lu.", "The gap in r²SCAN is typically 20 to 30% too narrow, by our tests."], "structure": {"cell": {"a": 11.512, "b": 10.091, "c": 12.498, "beta": 112.93}, "sites": [["Ho", "8f", 0.0747, 0.1378, 0.1229], ["Ho", "8f", 0.1809, 0.159, 0.8828], ["Ho", "8f", 0.1807, 0.428, 0.3871], ["N", "8f", 0.2426, 0.1328, 0.0761], ["Se", "8f", 0.0722, 0.1451, 0.627], ["Se", "8f", 0.0802, 0.414, 0.1409], ["Se", "8f", 0.1739, 0.1327, 0.3721]], "relaxed_in": "r²SCAN", "before_relaxation": {"source": "a calculated one from the Materials Project", "space_group": "C2/c", "cell": {"a": 11.522, "b": 10.085, "c": 12.502, "beta": 112.89}, "sites": [["Ho", "8f", 0.0749, 0.1378, 0.1229], ["Ho", "8f", 0.1807, 0.1594, 0.8828], ["Ho", "8f", 0.1805, 0.4287, 0.3873], ["N", "8f", 0.2424, 0.1329, 0.0759], ["Se", "8f", 0.0723, 0.1456, 0.6268], ["Se", "8f", 0.0803, 0.4145, 0.1411], ["Se", "8f", 0.1737, 0.1328, 0.3721]]}}, "values": {"formation_energy_eV_per_atom": -2.164, "energy_above_hull_meV_per_atom": 0, "band_gap_eV": 1.92, "gap_is_direct": true, "least_direct_gap_eV": 1.92, "density_g_per_cm3": 7.41, "volume_Å3_per_atom": 23.88, "magnetic_order_without_4f_moments": "none", "dimensions_of_bonding": 3, "is_polar": false, "nearest_neighbours_Å": {"Ho–N": 2.22, "Ho–Se": 2.8}, "neighbours": {"Ho1 and Ho3": "1 N at 2.22 to 2.23 Å and 5 Se at 2.80 to 3.01 Å [HoNSe₅ octahedron, angles 76 to 112°]", "Ho2": "2 N at 2.25 and 2.26 Å (86° apart) and 4 Se (1 at 2.87, 2 at 2.95 and 1 at 2.97 Å) [HoN₂Se₄ octahedron, angles 76 to 111°]", "N": "4 Ho at 2.22 to 2.26 Å", "Se1 and Se3": "5 Ho at 2.86 to 3.01 Å", "Se2": "4 Ho at 2.80 to 2.97 Å"}, "shortest_distances_of_other_pairs_Å": {"Ho–Ho": 3.29}, "lowest_mixture_of_other_formulas": [{"formula": "Ho4N2Se3", "space_group": "C2/m", "share_of_atoms": 0.643, "formation_energy_eV_per_atom": -2.141, "structure_is_by_analogy": true}, {"formula": "Ho2Se3", "space_group": "Fddd", "share_of_atoms": 0.357, "formation_energy_eV_per_atom": -2.196, "structure_is_from": "the Materials Project"}], "energy_above_that_mixture_meV_per_atom": -4}, "notes_on_the_results": {"notes": ["Through its 1 N and 5 Se, Ho1 shares edges with 10 Ho, and corners with 2 Ho (Ho–Se–Ho 164 to 171°). Through its 2 N and 4 Se, Ho2 shares edges with 8 Ho, and corners with 5 Ho (Ho–N/Se–Ho 137 to 174°). Through its 1 N and 5 Se, Ho3 shares edges with 8 Ho, and corners with 5 Ho (Ho–N/Se–Ho 137 to 174°).", "The formation energy is relative to hcp Ho (taken without spin, though weak 5d moments would lower that metal by about 20 meV per atom in r²SCAN with 4f frozen), N₂ molecules and trigonal Se.", "Learned potentials relaxed some other structures of this formula and put them higher, and DFT didn't calculate them, so one may still be lower. The nearest are in space groups Pnma and P2_1/c, and are estimated to lie about 10 and 15 meV per atom higher.", "The relaxed crystal is itself among the listed phases, one from the Materials Project, and the Materials Project or the COD lists a sample in its space group.", "No moments survive from a start with parallel spins.", "The band gap is direct, at Γ."]}, "run_times": {"relaxation_and_ground_state": ["The learned potential PET-OMat, first guess at the structure, which DFT may not use (28 atoms): 8 s on 4 vCPUs (AMD EPYC).", "Our DFT code, r²SCAN single point, 2 runs (28 atoms): 17 s (18 k-points, spin-polarised) and 37 s (75 k-points) on 16 vCPUs (AMD EPYC).", "Our DFT code, r²SCAN relaxation (28 atoms, 18 k-points, 5 steps): 16 s on 16 vCPUs (AMD EPYC).", "Our DFT code, r²SCAN single point with band energies, 2 runs (28 atoms, 18 k-points): 13 s (bands at 5 k-points) and 30 s (bands at 56 k-points) on 16 vCPUs (AMD EPYC).", "Together these used 31 vCPU-minutes."]}}